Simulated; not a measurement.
{"formula": "Ca2SiO4", "space_group": "I4/mmm", "property": "point defect", "of": {"defect": "N on O's site", "site": ["O", "4c", 0, 0.5, 0]}, "method": {"name": "r²SCAN supercell at one k-point, searched from several starting structures in PBEsol, relaxed in VASP, given its energies by single points in our DFT code, corrected for its size, and set against HSE06's band edges", "program": "VASP 6.6.1 for the supercells' structures, with our DFT code for their energies, our DFT code for the band edges and the permittivity, and pydefect 0.10.1 for the correction", "known_error": "Twenty-four acceptors' levels were 0.26 eV from measured ones on average, and mostly too deep; formation energies were 0.5 eV off for Schottky and Frenkel pairs, nearly all in halides, and a like calculation of neutral oxygen vacancies was 0.8 eV off. All those tests but the oxygen vacancies' had VASP's energies for the supercells, and not our DFT code's. The cells weren't relaxed again in our DFT code, which would usually change the energies only slightly. A capture's relaxation and emission peak are more sensitive to that."}, "notes": ["Each charge's spin was chosen at a k-point that splits degenerate levels, and in PBEsol unless another came close there, so a higher one may be the true one. Only the nearest neighbours are listed, so longer bonds may be left out. HSE06 often makes so wide a gap too narrow, by a few tenths of an eV or, in the widest, by over 2 eV, so levels may lie further from one edge or both than is given, and one just inside the true gap may be missed. The edges' error also passes into the formation energies of charged states, and of those with a shallow or localised carrier.", "The remaining notes are on the crystal's structure and ground state.", "The gap in r²SCAN is typically 20 to 30% too narrow, by our tests."], "caution": "Some of these results are doubtful; see the notes after them.", "structure": {"cell": {"a": 3.567, "c": 11.637}, "sites": [["Ca", "4e", 0, 0, 0.3538], ["Si", "2a", 0, 0, 0], ["O", "4c", 0, 0.5, 0], ["O", "4e", 0, 0, 0.1553]], "relaxed_in": "r²SCAN", "starting_structure": "a calculated one from the Materials Project"}, "values": {"host_band_gap_eV": 6.13, "stable_charges": [1, 0, -1], "transition_levels": [{"charges": "+1/0", "above_valence_band_eV": null, "below_conduction_band_eV": null}, {"charges": "0/-1", "above_valence_band_eV": 2.27, "below_conduction_band_eV": 3.86}], "formation_energy_with_fermi_level_at_valence_band_top_eV": {"+1": null, "0": 2.04, "-1": 4.31}, "formation_energy_with_fermi_level_in_mid_gap_eV": 1.25, "growth_for_these_energies": {"favours_the_defect": "most", "chemical_potentials_from_elements_at_0_K_eV": {"N": -1.03, "O": -4.23}, "in_equilibrium_with": ["the phases into which the crystal would decompose, in its place", "N₂ gas at 1000 K and 1 bar", "solid Ca₃SiO₅ from the Materials Project", "solid Ca₈Si₅O₁₈ from the Materials Project", "solid CaSi₂O₂N₂ from the Materials Project"]}, "unpaired_electrons": {"+1": null, "0": 1, "-1": 0}, "capture_of_a_carrier": {"charge_before": 0, "captures": "electron", "zero_phonon_line_eV": 3.86, "relaxation_energy_eV": null, "mean_phonon_energy_meV": null, "huang_rhys_factor": null, "classical_barrier_to_nonradiative_capture_eV": null, "emission_peak_if_radiative_eV": null, "emission_width_at_300_K_eV": null}}, "ground_state": {"method": "r²SCAN", "program": "our DFT code", "energy_above_hull_meV_per_atom": 153, "magnetic_order": "none"}, "notes_on_the_results": {"notes": ["Charges from +1 to −1 were calculated, in a supercell of 63 atoms whose images lie 9.5 Å apart. There, at one mean-value k-point, away from Γ, VASP relaxed ten defect structures with PBEsol, and then, with r²SCAN, the best at each charge that the defect held. A relaxation stops, often at its first step in the second functional, once it is predicted to gain under 4 meV more in the first or 8 meV in the second, and that gain is counted. One that runs out of steps may have up to 50 meV left. The size correction (after Kumagai and Oba) uses a static permittivity of 11.7 to 16.3 by axis. Of two sites it is on the one that is lowest at a charge of −1, by 0.28 eV in PBEsol. Its other charges were started only there, and on another site its levels may differ.", "Aligned by the mean electrostatic potential, HSE06's valence-band top lies 0.80 eV below r²SCAN's, and its conduction-band bottom 0.41 eV above r²SCAN's, whose gap is 4.92 eV with the supercell's settings. Unless it is said below, a deep level stays put while those edges move, so its depth changes by that edge's shift.", "The formation energies and levels are from single points in our DFT code with r²SCAN, at the same k-point, on the structures that VASP relaxed: the perfect cell's and the defect's at charges of +1, 0 and −1. The elements' energies are our DFT code's too, as the chemical potentials are. The structures, the spins, the orbitals that decide which states count and the relaxation that follows a capture are VASP's. So are r²SCAN's own gap and band edges above.", "At a charge of −1, it has 2 Si at 1.74 Å and 4 Ca at 2.42 Å, where O had 2 Si at 1.78 Å and 4 Ca at 2.46 Å. At a charge of 0, with one unpaired electron and 64% of the atoms' spin on one N, it has 2 Si at 1.79 Å and 4 Ca at 2.50 Å, where O had 2 Si at 1.78 Å and 4 Ca at 2.46 Å. At a charge of +1, with two unpaired electrons and 61% of the atoms' spin on one N, it has 2 Si at 1.84 Å and 4 Ca at 2.57 Å, where O had 2 Si at 1.78 Å and 4 Ca at 2.46 Å.", "These energies put the crystal 129 meV per atom above its competing phases of other formulas, so it is taken as level with them, which narrows the chemical potentials' range or fixes them.", "At a charge of 0 the defect can capture an electron from the conduction-band bottom, which frees 3.86 eV. The energy that the atoms then give to phonons is too sensitive to the small forces that were left on the initial structure, so it isn't given, and nor is what follows from it. Any error in HSE06's gap passes into these energies.", "N₂ and O₂ are taken as no richer than at 1000 K and 1 bar, and all else is at 0 K. With the Fermi level less than 1.81 eV below the conduction-band bottom its energy is below zero, so it would form until it had pushed the Fermi level back. No growth is in equilibrium with so unstable a crystal. Its own atoms' chemical potentials are on average 0.13 eV higher than those that are used, and one element's may be many times that, which would shift the formation energies, but not the levels.", "With two or more holes, this defect may have a lower structure than the search found, since the atoms around it can then bond or move in more ways than were tried. So the values that this is likeliest to change aren't given, and the others are for the structures that were found.", "The remaining notes are on the crystal's structure and ground state.", "The crystal lies 153 meV per atom above another structure of this formula, a measured one (COD 9014595) in space group Pnma."]}, "run_times": {"this_property": ["Our DFT code, r²SCAN single point (7 atoms, 147 k-points): 5 s on 4 vCPUs (AMD EPYC).", "Our DFT code, HSE06 single point with band energies (7 atoms, 64 k-points, bands at 2 k-points): 86 s on 16 vCPUs (AMD EPYC).", "Our DFT code, r²SCAN single point with band energies (7 atoms, 243 k-points, bands at 4 k-points): 5 s on 4 vCPUs (AMD EPYC).", "Our DFT code, r²SCAN DFPT Γ-point phonons, permittivity and Born charges with their ground state (7 atoms, 147 k-points, further k-points of its own for the field's response): 17 s on 4 vCPUs (AMD EPYC).", "pydefect, finite-size charge corrections, 12 runs: 1 to 3 s each on 4 vCPUs, summing to 24 s.", "Our DFT code, r²SCAN single point, 4 runs (63 atoms, 1 k-point): from 19 s (charged cell) to 32 s (spin-polarised) on 4 vCPUs (Intel Xeon), summing to 1.7 min.", "Its runs, timed or not, include those on the perfect crystal, and any on an element, but not those behind its hull of competing phases."]}}